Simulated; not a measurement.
{"formula": "In3AlAs4", "space_group": "P-43m", "property": "a dopant's or impurity's charge states, levels and formation energy", "of": {"defect": "H on As's site"}, "series": ["Guests on As's site in In3AlAs4 (P-43m)", "H on As's site in different crystals"], "results": {"r²SCAN+rVV10": {"method": {"name": "r²SCAN+rVV10 supercell at one k-point, searched from several starting structures in PBEsol, corrected for its size, and set against HSE06's band edges, with the energies of the states that are stable or nearly so from a larger supercell of 96 atoms at four k-points", "program": "VASP 6.6.1 for the supercells and the alignment of the band edges, and our DFT code for the host's permittivities, gap in HSE06 and competing phases, with our own scripts for the search, the relaxations and the size correction", "known_error": "As it's run here, against 16 measured levels of s and p elements on a site (12 in Si or Ge), this method was 0.09 eV off on average, or 7% of the gap (34% at worst), where guessing mid-gap is 31% off. That passed our mark. It gave no value for 2 more. The tests of the method as it's run here weren't blind: the calculation, and our rules for which values count, were refined after results on those cases had been seen, though nothing was fitted to them. Formation energies were checked only for 8 interstitial 3d metals in Si, and were 0.43 eV (16%) from measured ones on average, and mostly too low.", "formation_energies": "They are VASP's, all raised by 0.02 eV, which is our DFT code's difference from it on single points at a charge of 0, each with its own elements. That is because VASP's PAW files here are lighter."}, "values": {"host_band_gap_in_HSE06_eV": 1.04, "stable_charges": [2, 0], "transition_levels": [{"charges": "+2/0", "above_valence_band_eV": 0.39, "below_conduction_band_eV": 0.65}], "formation_energy_with_fermi_level_at_valence_band_top_eV": {"+2": 1.79, "+1": 2.4, "0": 2.57, "-1": 3.68, "-2": 5.0}, "formation_energy_with_fermi_level_in_mid_gap_eV": 2.57, "growth_for_these_energies": {"favours_the_defect": "most", "chemical_potentials_from_elements_at_0_K_eV": {"H": -0.71, "As": -0.72}, "in_equilibrium_with": ["the phases into which the crystal would decompose, in its place", "H₂ gas at 1000 K and 1 bar", "elemental In", "solid InAs from the Materials Project"]}}, "bader_charges": {"method": "Bader's partition of r²SCAN+rVV10's density in our DFT code, on VASP's structures and spins, in units of e. They are usually much smaller than formal charges.", "by_the_cell's_charge": {"+2": {"guest": -0.76, "atom_that_it_replaces": -1.15, "nearest_neighbours": [{"element": "Al", "count": 1, "mean_charge": 2.15, "in_the_perfect_crystal": 2.08}]}, "0": {"guest": -0.72, "atom_that_it_replaces": -1.15, "nearest_neighbours": [{"element": "Al", "count": 1, "mean_charge": 2.1, "in_the_perfect_crystal": 2.08}]}}}, "second_code": {"method": "Our DFT code repeated the stable states in r²SCAN+rVV10 as single points on VASP's structures and spins, with its own PAW files and its own energies of the elements. It then searched each for a lower electronic state, with the spin free and the atoms held. The structures, the band edges, any change in a larger supercell and any hydrogen-like estimate are taken from the first calculation, so those aren't checked.", "levels_above_valence_band": {"(+2/0)": {"VASP_eV": 0.39, "dft_eV": 0.41, "difference_as_percent_of_the_gap": 1.6}}, "formation_energy_from_the_elements_in_mid_gap": {"VASP_eV": 2.56, "dft_eV": 2.58, "difference_as_percent": 0.9}, "search_by_charge": {"+2": "It found no state more than 0.05 eV lower.", "0": "It found no state more than 0.05 eV lower."}}, "g0w0": {"method": "Our DFT code ran G₀W₀ from r²SCAN, without spin–orbit coupling, on the host's own cell, with a k-mesh of 3×3×3, and on the defect's closed shells, with the supercell's 48 sites and one k-point. A closed shell's quasiparticle gives the level with the atoms held, and our own code corrects that for the cell's size, taking its charge as a point. VASP's energy of the relaxation that follows is added where an electron leaves, and subtracted where one arrives. A level that takes several electrons at once is the mean of its steps. These levels weren't converged in the cell's size or checked against measurements, and a d or f level can depend strongly on the functional from which G₀W₀ starts.", "host's_gap_eV": 1.07, "levels": {"(+2/0)": {"r²SCAN+rVV10's_level_as_percent_of_HSE06's_gap": 38, "G₀W₀'s_level_above_its_valence_band_eV": 0.44, "as_percent_of_its_gap": 41, "steps": [{"from_charge": 2, "to_charge": 1, "G₀W₀'s_level_with_the_atoms_held_eV": 1.32, "r²SCAN+rVV10's_relaxation_energy_eV": 0.54, "change_in_a_larger_supercell_eV": -0.02}, {"from_charge": 0, "to_charge": 1, "G₀W₀'s_level_with_the_atoms_held_eV": -0.24, "r²SCAN+rVV10's_relaxation_energy_eV": 0.34, "change_in_a_larger_supercell_eV": 0.02}]}}}}, "HSE06": {"method": {"name": "HSE06 supercell at one k-point, with the atoms relaxed from where r²SCAN+rVV10 left them after a search in PBEsol, and also from where the other hybrid did, and corrected for its size, with r²SCAN+rVV10's changes of energy in a larger supercell of 96 atoms at four k-points", "program": "Our DFT code, after the semilocal runs in VASP 6.6.1, with our own scripts for the search, the relaxations and the size correction", "known_error": "As it's run here, against 18 measured levels of s and p elements on a site (13 in Si or Ge), this method was 0.08 eV off on average, or 9% of the gap (36% at worst), and mostly too high, where guessing mid-gap is 32% off. That passed our mark. The tests of the method as it's run here weren't blind: the calculation, and our rules for which values count, were refined after results on those cases had been seen, though nothing was fitted to them."}, "values": {"host_band_gap_eV": 1.04, "stable_charges": [2, 0], "transition_levels": [{"charges": "+2/0", "above_valence_band_eV": 0.49, "below_conduction_band_eV": 0.55}]}}, "DD-RSH-CAM": {"method": {"name": "DD-RSH-CAM supercell at one k-point, with the atoms relaxed from where r²SCAN+rVV10 left them after a search in PBEsol, and also from where the other hybrid did, and corrected for its size, with r²SCAN+rVV10's changes of energy in a larger supercell of 96 atoms at four k-points", "program": "Our DFT code, after the semilocal runs in VASP 6.6.1, with our own scripts for the search, the relaxations and the size correction", "known_error": "As it's run here, against 16 measured levels of s and p elements on a site (13 in Si or Ge), this method was 0.10 eV off on average, or 10% of the gap (42% at worst), and mostly too high, where guessing mid-gap is 31% off. That passed our mark. It gave no value for 2 more. The tests of the method as it's run here weren't blind: the calculation, and our rules for which values count, were refined after results on those cases had been seen, though nothing was fitted to them."}, "values": {"host_band_gap_eV": 1.15, "stable_charges": [2, 0], "transition_levels": [{"charges": "+2/0", "above_valence_band_eV": 0.45, "below_conduction_band_eV": 0.7}]}}}, "formation_energy_from_the_elements_in_mid_gap": {"about": "The guest comes from its element at 0 K, and any atom that it replaces returns to its own, so no compound limits their chemical potentials. The Fermi level is in the middle of HSE06's gap, and each method has its own lowest charge there. The elements have r²SCAN's structures and magnetic orders in each method, but for weak moments and moves worth under 0.05 eV, and any change that r²SCAN found in a larger supercell is added in each. Unless it's noted otherwise, the r²SCAN and rev-vdW-DF2 values are VASP's, shifted by our DFT code's difference from it on single points in r²SCAN. The HSE06 value comes from the same code and supercells as its levels, with no dispersion forces. The rev-vdW-DF2 value comes from single points in VASP on r²SCAN's structures and spins, at each charge within 0.5 eV of the lowest in r²SCAN. HSE06's and rev-vdW-DF2's formation energies haven't been checked against measurements.", "r²SCAN+rVV10": {"program": "VASP, shifted towards our DFT code", "charge": 0, "energy_eV": 2.58}, "HSE06": {"program": "our DFT code", "charge": 0, "energy_eV": 2.53, "by_charge_with_fermi_level_at_valence_band_top_eV": {"+2": 1.56, "0": 2.53}}, "rev-vdW-DF2": {"program": "VASP, shifted towards our DFT code", "charge": 0, "energy_eV": 2.0}, "agreement": {"on_the_sign": "they agree", "spread_eV": 0.58, "spread_as_percent_of_the_mean_size": 24}}, "explaining_quantities": {"about": "These are for the first supercell, and the charges that came out stable, except those whose energy is only an estimate. Each functional relaxes from the last one's structure, and stops once it's predicted to gain under 8 meV more (16 in r²SCAN, after its first step), so distances may be a few hundredths of an Å off its own minimum, or still the last one's. One k-point can split bonds that should be equal, by as much as 6% for a soft centre in a narrow gap, and so a splitting of that size doesn't show a real distortion. A guest's move off its site may be false too. Orbitals are Kohn–Sham ones at the supercell's one k-point, which misses the band edges, and count from that functional's own valence-band top with no correction for the cell's charge, so they aren't transition levels. The nearest atoms needn't all be bonded.", "host_band_edges_on_r²SCAN+rVV10's_structure_with_the_mean_potentials_aligned": {"r²SCAN+rVV10": {"valence_band_top_eV": 0.0, "conduction_band_bottom_eV": 0.74}, "HSE06": {"valence_band_top_eV": -0.17, "conduction_band_bottom_eV": 0.87}}, "host_static_permittivity_in_r²SCAN_principal_values": [13.6, 13.6, 13.6], "r²SCAN+rVV10": {"moments_and_shares": "within VASP's atomic spheres", "nearest_atoms_of_the_replaced_atom_Å": {"Al": [2.48], "In": [2.62, 2.62, 2.62]}, "by_charge": {"+2": {"nearest_atoms_Å": {"Al": [1.64], "In": [3.3, 3.41, 3.42]}, "guest_off_its_site_Å": 0.76, "largest_move_of_a_host_atom_Å": 0.43, "the_cell's_moment_μB": 0, "highest_filled_orbital": {"eV": -0.57, "percent_on_the_guest": 0}, "lowest_empty_orbital": {"eV": 1.29, "percent_on_the_guest": 2}}, "0": {"nearest_atoms_Å": {"Al": [1.7], "In": [2.32], "As": [3.26, 3.26]}, "guest_off_its_site_Å": 1.29, "largest_move_of_a_host_atom_Å": 0.61, "the_cell's_moment_μB": 0, "highest_filled_orbital": {"eV": -0.25, "percent_on_the_guest": 2}, "lowest_empty_orbital": {"eV": 1.2, "percent_on_the_guest": 1}}}}, "HSE06": {"moments_and_shares": "Hirshfeld's and Voronoi's, in our DFT code", "nearest_atoms_of_the_replaced_atom_Å": {"Al": [2.48], "In": [2.62, 2.62, 2.62]}, "by_charge": {"+2": {"nearest_atoms_Å": {"Al": [1.65], "In": [3.38], "As": [3.43, 3.43]}, "guest_off_its_site_Å": 0.77, "largest_move_of_a_host_atom_Å": 0.48, "the_cell's_moment_μB": 0, "highest_filled_orbital": {"eV": -0.62, "percent_on_the_guest": 0}, "lowest_empty_orbital": {"eV": 1.77, "percent_on_the_guest": 9}}, "0": {"nearest_atoms_Å": {"Al": [1.61], "In": [3.01, 3.05, 3.15]}, "guest_off_its_site_Å": 1.1, "largest_move_of_a_host_atom_Å": 0.63, "the_cell's_moment_μB": 0, "highest_filled_orbital": {"eV": -0.23, "percent_on_the_guest": 5}, "lowest_empty_orbital": {"eV": 1.78, "percent_on_the_guest": 6}}}}, "DD-RSH-CAM": {"moments_and_shares": "Hirshfeld's and Voronoi's, in our DFT code", "nearest_atoms_of_the_replaced_atom_Å": {"Al": [2.48], "In": [2.62, 2.62, 2.62]}, "by_charge": {"+2": {"no_atom_moved_in_this_functional": true, "nearest_atoms_Å": {"Al": [1.64], "In": [3.3, 3.41, 3.42]}, "guest_off_its_site_Å": 0.76, "largest_move_of_a_host_atom_Å": 0.43, "the_cell's_moment_μB": 0, "highest_filled_orbital": {"eV": -0.61, "percent_on_the_guest": 0}, "lowest_empty_orbital": {"eV": 1.7, "percent_on_the_guest": 10}}, "0": {"nearest_atoms_Å": {"Al": [1.61], "In": [2.97, 3.02, 3.11]}, "guest_off_its_site_Å": 1.08, "largest_move_of_a_host_atom_Å": 0.63, "the_cell's_moment_μB": 0, "highest_filled_orbital": {"eV": -0.21, "percent_on_the_guest": 5}, "lowest_empty_orbital": {"eV": 1.78, "percent_on_the_guest": 7}}}}}, "structure": {"host": {"relaxed_in": "r²SCAN+rVV10", "relaxed_by": "our DFT code", "cell": {"a": 5.973}, "sites": [["In", "3c", 0, 0.5, 0.5], ["Al", "1a", 0, 0, 0], ["As", "4e", 0.2392, 0.2392, 0.2392]], "starting_structure": "an ordered model of a disordered alloy, made by putting other elements into a structure from the Materials Project or the Crystallography Open Database and relaxing it with the learned potential PET-OMat"}, "defect_in_r²SCAN+rVV10": {"supercell_vectors_Å": [[-5.973, -5.973, 5.973], [-5.973, 5.973, 5.973], [-5.973, 0.0, -11.945]], "the_16_nearest_atoms_from_the_guest_by_charge_Å": {"+2": [["Al", -0.96, -0.96, -0.91], ["In", 2.19, 2.17, -1.19], ["In", -1.28, 2.19, 2.28], ["In", 2.21, -1.28, 2.28], ["As", -2.44, 0.37, -2.37], ["As", 0.38, -2.45, -2.37], ["As", -2.43, -2.43, 0.47], ["As", 0.34, 3.49, -2.39], ["As", 3.52, 0.34, -2.41], ["As", -2.48, 3.49, 0.42], ["As", 3.53, -2.48, 0.42], ["As", 0.35, -2.47, 3.6], ["As", -2.49, 0.34, 3.6], ["In", -1.06, 1.9, -3.96], ["In", 1.91, -1.07, -3.96], ["In", 1.91, -4.02, -0.97]], "0": [["Al", -0.45, -1.17, -1.16], ["In", -0.31, 1.63, 1.62], ["As", -1.71, 0.18, -2.77], ["As", -1.71, -2.77, 0.2], ["In", 2.88, -0.83, 1.28], ["In", 2.87, 1.33, -0.86], ["As", -1.67, 0.12, 3.25], ["As", -1.67, 3.26, 0.13], ["As", 1.17, -2.55, -2.56], ["In", -3.24, 1.69, -1.29], ["In", -3.25, -1.43, 1.83], ["As", 1.31, 3.02, -2.46], ["As", 1.39, -2.46, 2.98], ["In", -0.12, -4.21, 1.71], ["In", -0.15, 1.72, -4.22], ["As", 1.34, 3.15, 3.09]]}}}, "notes": {"on all the methods": ["Charges from +2 to −4 were calculated, in a supercell of 48 atoms whose images lie 10.3 Å apart. There, at one mean-value k-point, away from Γ, VASP relaxed 94 defect structures with PBEsol, and then, with r²SCAN+rVV10, the best at each charge that the defect held. A relaxation stops, often at its first step in the second functional, once it is predicted to gain under 4 meV more in the first or 8 meV in the second (16 after its first step), and that gain is counted. One that runs out of steps may have up to 50 meV left. The size correction (after Kumagai and Oba) uses a static permittivity of 13.6. Of the structures in PBEsol, 52 began from random distortions, at charges of +2, +1, 0, −1 and −2. Where PBEsol left other forms near the best there, the lowest few were relaxed in r²SCAN+rVV10 too. Last, 14 in PBEsol began from the best structure of a nearby charge. That stage found no clearly lower state that is counted. Since the first supercell's size can decide between close structures, two more of them, at charges of +2 and 0, were relaxed in r²SCAN+rVV10 in a larger one too. No clearly lower state came of that.", "Only the nearest neighbours are listed, so longer bonds may be left out.", "Every value leaves out spin–orbit coupling, which in r²SCAN+rVV10 narrows the host's gap by 0.10 eV (14%).", "The host was relaxed with its symmetry kept. On a coarser k-mesh that both codes took, VASP's gap with the supercell's PAW files differs from our DFT code's in HSE06 by −0.013 eV (−1.3%), and in DD-RSH-CAM by −0.074 eV (−6.4%). The conduction-band bottom is set by our DFT code's gap, so depths below it from VASP's cells would change by as much against VASP's own.", "DD-RSH-CAM's share of exact exchange comes from the electronic permittivity in r²SCAN, and wasn't made self-consistent. Fitted to the screening in the random-phase approximation on r²SCAN's bands, its inverse range is 1.17 Å⁻¹.", "The search can still miss a lower structure. In 91 settled defects of a random sample, twelve further random starting structures at each charge that they held lowered the least energy at some Fermi level by over 0.1 eV in 11, in r²SCAN's first supercell. The median of those falls was 0.4 eV (17% of the gap), and the largest 1.9 eV. Counting unstable charges too, 27 of 424 states fell by over 0.1 eV. This record's values include no such further random structures.", "To scale any error here, 0.1 eV is 9.6% of this crystal's gap in HSE06. The tests and other runs of ours that the methods' notes cite mostly used earlier builds of the programs."], "on r²SCAN+rVV10": ["Aligned by the mean electrostatic potential, HSE06's valence-band top lies 0.17 eV below r²SCAN+rVV10's, and its conduction-band bottom 0.13 eV above r²SCAN+rVV10's, whose gap is 0.74 eV with the supercell's settings. Unless it is said below, a deep level stays put while those edges move, so its depth changes by that edge's shift.", "With r²SCAN+rVV10, VASP also relaxed the states that are stable or nearly so in a larger supercell, of 96 atoms whose images lie 14.6 Å apart, and corrected them likewise. That changed their energies by −0.09 eV at +2, −0.12 eV at +1, −0.10 eV at 0, −0.07 eV at −1 and +0.01 eV at −2. In that cell they and the perfect crystal were last relaxed with four k-points in place of one, which by itself changed their energies by up to 0.17 eV. The results include those changes, while the structures and the relaxation that follows a capture are the first cell's. Any other charge takes the change of the nearest one that was repeated. Counting from the valence-band top, the first cell alone gave (+2/0) at 0.39 eV.", "The level (+2/0) takes more than one electron at once (negative U), and there the charge +1 lies 0.22 eV higher. No negative state was found to be stable in the gap (though the crossing (0/−1) lies only 0.07 eV inside the conduction band).", "At a charge of +2, it has 1 Al at 1.64 Å, where As had 1 Al at 2.47 Å and 3 In at 2.63 Å (of which 3 In are now 3.30 to 3.42 Å away), and lies 0.8 Å off the site. At a charge of 0, it has 1 Al at 1.70 Å and 1 In at 2.32 Å, where As had 1 Al at 2.47 Å and 3 In at 2.63 Å (of which 2 In are now 3.27 Å away), and lies 1.3 Å off the site.", "At a charge of −2 it or the atoms near it can rearrange, but the best such structure that was found misses being stable by 0.36 eV where it comes nearest: it has 1 Al at 1.58 Å and 2 In at 2.75 to 2.80 Å, where As had 1 Al at 2.47 Å and 3 In at 2.63 Å (of which 1 In is now 2.86 Å away), and lies 1.1 Å off the site, and one In atom has moved 0.9 Å towards the defect's site.", "These energies put the crystal 8 meV per atom above its competing phases of other formulas, which is within the functional's error, so it is taken as level with them, which narrows the chemical potentials' range or fixes them.", "At a charge of +1 the defect can capture a hole from the valence-band top, which frees 0.61 eV. The atoms then move, by 11.0 amu^½ Å in mass-weighted distance, and give 0.78 eV to phonons, which is more than that, so it gives off no light. By the forces that set off that motion, the phonons' mean energy is 37 meV. The two states' parabolas cross 0.01 eV up, which is the classical barrier to capture without light. Any error in HSE06's gap passes into these energies. This capture is at the level (+2/+1), 0.61 eV above the valence-band top and 0.43 eV below the conduction-band bottom. That isn't among the levels above, since the state at a charge of +1 misses being stable by 0.22 eV where it comes nearest. In that state, with one unpaired electron and 40% of the atoms' spin on two In, it has 1 Al at 1.63 Å, where As had 1 Al at 2.47 Å and 3 In at 2.63 Å (of which 3 In are now 2.91 to 3.41 Å away), and lies 0.9 Å off the site. Stiff modes rule the phonons' mean energy, and far softer ones the atoms' motion, so that Huang–Rhys factor can't be trusted. In our tests of an earlier version of this method in GaN, emission peaks were 0.15 to 0.9 eV too low, or 4 to 26% of its gap.", "With the Fermi level at the valence-band top, the formation energy is 7.08 eV at a charge of −3 and 9.17 eV at −4. By these runs those charges are never stable, and in a larger cell the defect may not keep them.", "H₂ is taken as no richer than at 1000 K and 1 bar, and all else is at 0 K.", "The chemical potentials rest on energies at 0 K in r²SCAN+rVV10, by our DFT code, of the elements, the host and any competing phases, each relaxed within its symmetry and searched for lower magnetic states in small cells. Those phases were picked from lists of known and predicted crystals by earlier calculations and learned potentials' estimates, so one may have been missed. Unmeasured cells that seem to be only the host with a little of the guest weren't counted."], "on HSE06": ["Our DFT code then relaxed the perfect cell and ten of the defect's structures in HSE06, on the same lattice but without dispersion forces. The perfect cell's atoms hardly moved. The valence-band top and the gap of 1.04 eV are HSE06's by our DFT code for the crystal's own cell, whose atoms were relaxed likewise, but on a k-mesh and with its symmetry kept. That hardly changed the gap.", "At each structure's end our DFT code searched for a lower electronic state, with the net spin free. The atoms were held in that search, so it can miss a state that is lower only once they have moved. For the states that count it found none more than 0.03 eV lower.", "At a charge of 0 the defect was also relaxed from the structure and spin that it has in DD-RSH-CAM, which gave no clearly lower state that it holds tightly.", "With r²SCAN+rVV10, VASP also relaxed the states that are stable or nearly so in a larger supercell, of 96 atoms whose images lie 14.6 Å apart, and corrected them likewise. That changed their energies by −0.09 eV at +2, −0.12 eV at +1, −0.10 eV at 0, −0.07 eV at −1 and +0.01 eV at −2. In that cell they and the perfect crystal were last relaxed with four k-points in place of one, which by itself changed their energies by up to 0.17 eV. HSE06 wasn't run in that cell, and its energies at those charges are given the same changes. Any other charge takes the change of the nearest one that was repeated.", "As the Fermi level rises through the gap, the defect's charge goes from +2 to 0. (+2/0) lies 0.49 eV above the valence-band top and 0.55 eV below the conduction-band bottom. It takes more than one electron at once (negative U), and there the charge +1 lies 0.29 eV higher. No negative state was found to be stable in the gap (though the crossing (0/−1) lies only 0.21 eV inside the conduction band).", "Counting from the valence-band top, the study from r²SCAN+rVV10's energies, in the same gap, has (+2/0) at 0.39 eV.", "At a charge of +2, it has 1 Al at 1.65 Å, where As had 1 Al at 2.47 Å and 3 In at 2.63 Å (of which 3 In are now 3.38 to 3.47 Å away), and lies 0.8 Å off the site. At a charge of 0, it has 1 Al at 1.61 Å, where As had 1 Al at 2.47 Å and 3 In at 2.63 Å (of which 3 In are now 3.01 to 3.15 Å away), and lies 1.1 Å off the site.", "At a charge of −2 it can rearrange, but the best such structure that was found misses being stable by 0.55 eV where it comes nearest: it has 1 Al at 1.62 Å and 3 In at 2.76 to 2.81 Å, where As had 1 Al at 2.47 Å and 3 In at 2.63 Å, and lies 1.1 Å off the site, and one In atom has moved 0.9 Å towards the defect's site.", "The defect's own relaxation in HSE06 gained 0.01 eV at +2, 0.03 eV at +1, 0.07 eV at 0, 0.01 eV at −1, 0.01 eV at −2, 0.01 eV at −3 and 0.01 eV at −4.", "The following capture's numbers are only for information, and aren't settled, since one of its two states isn't counted as stable. At a charge of +1 the defect can capture a hole from the valence-band top, which frees 0.77 eV. The atoms then move, by 10.5 amu^½ Å in mass-weighted distance, and give 0.81 eV to phonons, which is more than that, so it gives off no light. Of that relaxation, 0.03 eV is the correction for the cell's size, mostly for the ions' polarisation beyond it. The motion and its forces are only those within the cell. By the forces that set off that motion, the phonons' mean energy is 28 meV, and so the Huang–Rhys factor is 29. The two states' parabolas cross 0.00 eV up, which is the classical barrier to capture without light. Any error in HSE06's gap passes into these energies. This capture is at the level (+2/+1), 0.77 eV above the valence-band top and 0.26 eV below the conduction-band bottom. That isn't among the levels above, since the state at a charge of +1 misses being stable by 0.29 eV where it comes nearest. In that state, with one unpaired electron and 46% of the atoms' spin on two In, it has 1 Al at 1.65 Å, where As had 1 Al at 2.47 Å and 3 In at 2.63 Å (of which 3 In are now 2.99 to 3.43 Å away), and lies 0.9 Å off the site."], "on DD-RSH-CAM": ["Our DFT code then relaxed the perfect cell and ten of the defect's structures in DD-RSH-CAM, on the same lattice but without dispersion forces. The perfect cell's atoms hardly moved. The valence-band top and the gap of 1.15 eV are DD-RSH-CAM's by our DFT code for the crystal's own cell, whose atoms were relaxed likewise, but on a k-mesh and with its symmetry kept. That hardly changed the gap. DD-RSH-CAM's share of exact exchange falls from 100% at short range to 9% at long range, which is the inverse of the crystal's electronic permittivity, and is half way between at 0.4 Å.", "At each structure's end our DFT code searched for a lower electronic state, with the net spin free. The atoms were held in that search, so it can miss a state that is lower only once they have moved. For the states that count it found none more than 0.03 eV lower.", "At a charge of 0 the defect was also relaxed from the structure and spin that it has in HSE06, which gave the state that counts, whose gain on relaxing is from there.", "With r²SCAN+rVV10, VASP also relaxed the states that are stable or nearly so in a larger supercell, of 96 atoms whose images lie 14.6 Å apart, and corrected them likewise. That changed their energies by −0.09 eV at +2, −0.12 eV at +1, −0.10 eV at 0, −0.07 eV at −1 and +0.01 eV at −2. In that cell they and the perfect crystal were last relaxed with four k-points in place of one, which by itself changed their energies by up to 0.17 eV. DD-RSH-CAM wasn't run in that cell, and its energies at those charges are given the same changes. Any other charge takes the change of the nearest one that was repeated.", "As the Fermi level rises through the gap, the defect's charge goes from +2 to 0. (+2/0) lies 0.45 eV above the valence-band top and 0.70 eV below the conduction-band bottom. It takes more than one electron at once (negative U), and there the charge +1 lies 0.26 eV higher. No negative state was found to be stable in the gap (though the crossing (0/−1) lies only 0.08 eV inside the conduction band).", "Counting from the valence-band top, the study from r²SCAN+rVV10's energies, in HSE06's gap of 1.0 eV, has (+2/0) at 0.39 eV. That puts (+2/0) 0.65 eV below HSE06's conduction-band bottom.", "At a charge of +2, it has 1 Al at 1.64 Å, where As had 1 Al at 2.47 Å and 3 In at 2.63 Å (of which 3 In are now 3.30 to 3.42 Å away), and lies 0.8 Å off the site. At a charge of 0, it has 1 Al at 1.61 Å, where As had 1 Al at 2.47 Å and 3 In at 2.63 Å (of which 3 In are now 2.97 to 3.11 Å away), and lies 1.1 Å off the site.", "At a charge of −2 it can rearrange, but the best such structure that was found misses being stable by 0.35 eV where it comes nearest: it has 1 Al at 1.62 Å and 3 In at 2.73 to 2.79 Å, where As had 1 Al at 2.47 Å and 3 In at 2.63 Å, and lies 1.1 Å off the site, and one In atom has moved 0.9 Å towards the defect's site.", "The defect's own relaxation in DD-RSH-CAM gained 0.00 eV at +2, 0.01 eV at +1, 0.01 eV at 0, 0.01 eV at −1, 0.01 eV at −2, 0.01 eV at −3 and 0.01 eV at −4.", "The following capture's numbers are only for information, and aren't settled, since one of its two states isn't counted as stable. At a charge of +1 the defect can capture a hole from the valence-band top, which frees 0.71 eV. The atoms then move, by 10.3 amu^½ Å in mass-weighted distance, and give 0.77 eV to phonons, which is more than that, so it gives off no light. By the forces that set off that motion, the phonons' mean energy is 33 meV, and so the Huang–Rhys factor is 24. The two states' parabolas cross 0.00 eV up, which is the classical barrier to capture without light. Any error in DD-RSH-CAM's gap passes into these energies. This capture is at the level (+2/+1), 0.71 eV above the valence-band top and 0.44 eV below the conduction-band bottom. That isn't among the levels above, since the state at a charge of +1 misses being stable by 0.26 eV where it comes nearest. In that state, with one unpaired electron and 44% of the atoms' spin on two In, it has 1 Al at 1.64 Å, where As had 1 Al at 2.47 Å and 3 In at 2.63 Å (of which 3 In are now 2.94 to 3.39 Å away), and lies 0.9 Å off the site."]}, "run_times": ["HSE06 single point, with a search for lower states, in our DFT code, 2 runs (48 atoms): 172 to 1,318 s each on 8 vCPUs (AMD EPYC, Intel Xeon).", "HSE06 relaxation, with a search for lower states, in our DFT code, 11 runs (48 atoms): 207 to 3,125 s each on 8 vCPUs (AMD EPYC, Intel Xeon).", "HSE06 band edges of the host in our DFT code, 2 runs (8 atoms): 17 to 35 s each on 16 vCPUs (AMD EPYC, Intel Xeon).", "HSE06 relaxation of the host's own cell in our DFT code (8 atoms): 22 s on 8 vCPUs (Intel Xeon).", "DD-RSH-CAM single point, with a search for lower states, in our DFT code, 2 runs (48 atoms): 146 to 907 s each on 8 vCPUs (AMD EPYC, Intel Xeon).", "DD-RSH-CAM relaxation, with a search for lower states, in our DFT code, 11 runs (48 atoms): 247 to 2,919 s each on 8 vCPUs (AMD EPYC, Intel Xeon).", "DD-RSH-CAM band edges of the host in our DFT code, 2 runs (8 atoms): 39 to 48 s each on 16 vCPUs (Intel Xeon).", "DD-RSH-CAM relaxation of the host's own cell in our DFT code (8 atoms): 57 s on 8 vCPUs (Intel Xeon).", "HSE06 single point of a reference in our DFT code, 2 runs (2 atoms): 5 to 65 s each on 8 vCPUs (AMD EPYC).", "r²SCAN+rVV10 single point, with a search for lower states, in our DFT code, 3 runs (48 atoms): 43 to 138 s each on 8 vCPUs (AMD EPYC, Intel Xeon).", "r²SCAN+rVV10 single point of a reference in our DFT code, 2 runs (2 atoms): 4 to 17 s each on 8 vCPUs (AMD EPYC, Intel Xeon).", "G₀W₀ of the host in our DFT code (8 atoms): 60 s on 16 vCPUs (Intel Xeon).", "G₀W₀ of a doped supercell in our DFT code, 2 runs (48 atoms): 104 to 221 s each on 16 vCPUs (Intel Xeon)."]}